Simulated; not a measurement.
{"formula": "RbNaMo3O10", "space_group": "Pnma", "property": "band gap", "method": {"name": "HSE06, without phonons or spin–orbit coupling, but for the values that name the coupling", "program": "dft"}, "notes": ["HSE06's band edges were sought on its k-mesh, at points where the ground state's bands lie at or near their edges, and where its own levels pointed to a narrower gap. So a place that symmetry doesn't fix is usually taken from those bands, and is only rough.", "Coordinates of k are in the reciprocal axes of the conventional cell."], "structure": {"cell": {"a": 7.571, "b": 7.573, "c": 15.633}, "sites": [["Rb", "4c", 0.1447, 0.25, 0.1501], ["Na", "4c", 0.0638, 0.25, 0.773], ["Mo", "4c", 0.2449, 0.25, 0.5549], ["Mo", "8d", 0.1129, 0.5012, 0.3983], ["O", "4c", 0.1154, 0.25, 0.4263], ["O", "4c", 0.2836, 0.25, 0.6649], ["O", "4c", 0.4468, 0.25, 0.5078], ["O", "4c", 0.4402, 0.25, 0.9129], ["O", "8d", -0.0013, 0.033, 0.3043], ["O", "8d", 0.1607, 0.0145, 0.5346], ["O", "8d", 0.1729, 0.0292, 0.8669]], "relaxed_in": "r²SCAN", "starting_structure": "a calculated one from the Materials Project"}, "values": {"band_gap_eV": 4.3, "gap_type": "indirect", "valence_top_at": "Γ", "conduction_bottom_at": "zone-boundary point k = (0.5, 0.5, 0)", "least_direct_gap_eV": 4.46, "least_direct_gap_at": "near k = (0.23, 0.44, 0)", "band_gap_with_spin_orbit_eV": 4.28}, "ground_state": {"method": "r²SCAN", "program": "dft", "energy_above_hull_meV_per_atom": 4, "band_gap_eV": 3.2, "magnetic_order": "none"}, "notes_on_the_results": {"notes": ["The gap with spin–orbit coupling is HSE06's, less the 0.02 eV that the coupling takes from the gap in r²SCAN on this structure."], "on_the_method": {"known_error": "In our tests on 35 oxides of early transition metals to which it gave over 4 eV, HSE06's gap was always wider than the measured one, mostly an edge of absorption, by 1.0 eV on average."}}, "run_times": {"this_property": ["HSE06 single point with band energies (60 atoms, 8 k-points, bands at 6 k-points): 54 s on 32 vCPUs (AMD EPYC).", "r²SCAN+SOC single point with band energies (60 atoms, 18 k-points, with a search for the band edges over many further k-points): 57 s on 16 vCPUs (AMD EPYC).", "Together these used 44 vCPU-minutes.", "Of these, the runs added for a study of the band edges with spin–orbit coupling (methods run: r²SCAN+SOC) used 15 vCPU-minutes.", "A calculation may also rest on runs that weren't added for it."]}}